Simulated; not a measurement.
{"formula": "Nb2Pd3Se8", "space_group": "Pbam", "property": "phonon spectrum", "method": {"name": "harmonic phonons by finite displacements in r²SCAN", "program": "The DFT code for the forces and phonopy 4.13 for the interpolation, with our own scripts for the force constants and sums", "known_error": "In our tests of r²SCAN on insulators without moments, the highest optical frequency at Γ, without any longitudinal shift, was typically 1.3% from the measured one (91 crystals) and the entropy at 298 K 1.2% (62), with nine in ten within about 6 and 4%, but one soft polar mode was 30% too low."}, "notes": ["The force constants are from frozen waves at 8 distinct wavevectors, on a superlattice that is at least 7 Å across.", "The LO–TO splitting is from Born charges and ε∞ found by perturbation theory with r²SCAN.", "On a superlattice under 10 Å across the displacements may be off by 5% or more, since it has few of the long waves on which they rest.", "The sums over the modes are given whether or not the crystal survives to each temperature, and leave out anharmonicity and thermal expansion.", "An instability between the calculated wavevectors could be missed, as could a weak one to a uniform strain.", "The Debye temperature is that of a Debye spectrum with the same mean frequency, and can lie far from the usual one, which rests on the sound waves.", "The dispersion's lines are in the reciprocal axes of the conventional cell, and run from Γ up to the wave that doubles the primitive cell. A point with * is interpolated, which is least sure for the lowest branches, and can make a real mode imaginary. At ζ = 0 the longitudinal modes have their shift for that direction. On a superlattice under 10 Å across, a low mode with * can be off by half or more, as one was in our test of HfVGe.", "Wavevectors q are in the reciprocal axes of the conventional cell."], "structure": {"cell": {"a": 11.029, "b": 15.384, "c": 3.592}, "sites": [["Pd", "2a", 0, 0, 0], ["Pd", "4g", 0.1398, 0.2776, 0], ["Nb", "4h", 0.2, 0.8776, 0.5], ["Se", "4g", 0.0316, 0.8427, 0], ["Se", "4g", 0.2227, 0.0011, 0], ["Se", "4h", 0.0672, 0.3756, 0.5], ["Se", "4h", 0.2341, 0.7131, 0.5]], "relaxed_in": "r²SCAN", "starting_structure": "a calculated one from the Materials Project"}, "values": {"has_imaginary_modes": false, "highest_frequency_cm-1": 290, "optical_frequencies_at_gamma_cm-1": [19, 28, 30, 33, 43, 43, 54, 57, 61, 62, 64, 67, 74, 75, 76, 83, 86, 88, 93, 107, 108, 120, 124, 138, 140, 145, 145, 146, 147, 151, 153, 155, 159, 163, 163, 171, 171, 172, 172, 176, 177, 178, 179, 185, 186, 199, 200, 221, 222, 231, 232, 232, 233, 233, 234, 236, 236, 241, 241, 243, 244, 244, 245, 248, 250, 251, 253, 278, 278, 280, 281, 285, 286, 286, 290], "frequencies_at_zone_boundary_cm-1": {"q = (0, 1/2, 0)": [13, 13, 19, 19, 32, 32, 32, 32, 45, 45, 57, 57, 66, 66, 75, 75, 75, 75, 85, 85, 85, 85, 112, 112, 120, 120, 139, 139, 145, 145, 147, 147, 151, 151, 159, 159, 162, 162, 171, 171, 172, 172, 176, 176, 179, 179, 186, 186, 200, 200, 222, 222, 232, 232, 232, 232, 234, 234, 236, 236, 241, 241, 244, 244, 244, 244, 249, 249, 252, 252, 278, 278, 281, 281, 285, 285, 289, 289], "q = (1/2, 1/2, 0)": [20, 20, 22, 22, 25, 25, 37, 37, 44, 44, 61, 61, 66, 66, 68, 68, 75, 75, 85, 85, 90, 90, 112, 112, 117, 117, 139, 139, 145, 145, 149, 149, 152, 152, 157, 157, 162, 162, 172, 172, 172, 172, 177, 177, 179, 179, 186, 186, 199, 199, 222, 222, 232, 232, 232, 232, 234, 234, 236, 236, 241, 241, 244, 244, 244, 244, 248, 248, 253, 253, 278, 278, 281, 281, 285, 285, 288, 288], "q = (1/2, 0, 0)": [20, 20, 27, 27, 27, 27, 36, 36, 42, 42, 52, 52, 66, 66, 75, 75, 77, 77, 85, 85, 88, 88, 112, 112, 116, 116, 139, 139, 145, 145, 149, 149, 152, 152, 156, 156, 162, 162, 171, 171, 172, 172, 177, 177, 179, 179, 186, 186, 199, 199, 222, 222, 232, 232, 233, 233, 234, 234, 236, 236, 241, 241, 244, 244, 244, 244, 249, 249, 252, 252, 278, 278, 281, 281, 285, 285, 288, 288], "q = (0, 0, 1/2)": [64, 66, 73, 74, 80, 87, 92, 92, 97, 98, 102, 102, 102, 103, 106, 106, 107, 107, 107, 110, 125, 126, 129, 131, 132, 132, 134, 136, 138, 139, 143, 147, 151, 159, 169, 170, 178, 183, 183, 183, 185, 186, 186, 187, 187, 189, 190, 193, 193, 194, 194, 195, 204, 209, 220, 220, 221, 221, 236, 236, 236, 237, 238, 238, 240, 240, 244, 245, 251, 252, 265, 268, 269, 270, 271, 272, 274, 277], "q = (1/2, 0, 1/2)": [65, 65, 74, 74, 83, 83, 92, 92, 94, 94, 102, 102, 105, 105, 106, 106, 108, 108, 115, 115, 116, 116, 132, 132, 132, 132, 137, 137, 137, 137, 148, 148, 155, 155, 170, 170, 179, 179, 183, 183, 186, 186, 187, 187, 187, 187, 192, 192, 194, 194, 194, 194, 206, 206, 220, 220, 220, 220, 236, 236, 237, 237, 237, 237, 240, 240, 244, 244, 251, 251, 270, 270, 270, 270, 271, 271, 273, 273], "q = (0, 1/2, 1/2)": [65, 65, 74, 74, 83, 83, 93, 93, 96, 96, 102, 102, 104, 104, 104, 104, 107, 107, 109, 109, 126, 126, 130, 130, 132, 132, 135, 135, 139, 139, 144, 144, 156, 156, 170, 170, 180, 180, 183, 183, 186, 186, 186, 186, 187, 187, 192, 192, 194, 194, 194, 194, 206, 206, 220, 220, 221, 221, 236, 236, 237, 237, 237, 237, 240, 240, 244, 244, 251, 251, 266, 266, 270, 270, 271, 271, 276, 276], "q = (1/2, 1/2, 1/2)": [65, 65, 74, 74, 83, 83, 91, 91, 95, 95, 101, 101, 105, 105, 107, 107, 107, 107, 115, 115, 116, 116, 132, 132, 132, 132, 137, 137, 137, 137, 148, 148, 155, 155, 169, 169, 180, 180, 183, 183, 186, 186, 186, 186, 187, 187, 192, 192, 194, 194, 194, 194, 206, 206, 220, 220, 221, 221, 236, 236, 237, 237, 237, 237, 240, 240, 244, 244, 251, 251, 270, 270, 270, 270, 271, 271, 273, 273]}, "dispersion_cm-1": {"(ζ, 0, 0)": {"ζ = 0": [0, 0, 0, 19, 28, 30, 33, 43, 43, 54, 57, 62, 62, 64, 67, 74, 75, 76, 83, 86, 88, 93, 107, 109, 120, 124, 138, 140, 145, 145, 146, 147, 151, 153, 155, 159, 163, 163, 171, 171, 172, 172, 176, 177, 178, 179, 185, 187, 199, 200, 221, 222, 231, 232, 232, 233, 233, 234, 236, 236, 241, 241, 243, 244, 244, 245, 248, 250, 251, 253, 278, 280, 281, 281, 285, 286, 287, 290], "ζ = 1/4*": [11, 16, 16, 21, 27, 32, 33, 40, 46, 49, 51, 56, 64, 67, 72, 75, 75, 76, 84, 86, 87, 91, 109, 110, 118, 121, 139, 140, 145, 145, 146, 150, 151, 153, 155, 158, 162, 163, 171, 171, 172, 172, 176, 178, 178, 179, 185, 186, 199, 199, 221, 222, 231, 232, 232, 233, 233, 234, 236, 236, 241, 241, 243, 244, 244, 244, 248, 250, 251, 253, 278, 279, 281, 281, 285, 286, 287, 290], "ζ = 1/2": [20, 20, 27, 27, 27, 27, 36, 36, 42, 42, 52, 52, 66, 66, 75, 75, 77, 77, 85, 85, 88, 88, 112, 112, 116, 116, 139, 139, 145, 145, 149, 149, 152, 152, 156, 156, 162, 162, 171, 171, 172, 172, 177, 177, 179, 179, 186, 186, 199, 199, 222, 222, 232, 232, 233, 233, 234, 234, 236, 236, 241, 241, 244, 244, 244, 244, 249, 249, 252, 252, 278, 278, 281, 281, 285, 285, 288, 288]}, "(0, ζ, 0)": {"ζ = 0": [0, 0, 0, 19, 28, 30, 33, 43, 43, 55, 57, 61, 62, 64, 67, 74, 75, 76, 83, 86, 88, 93, 107, 108, 120, 124, 138, 140, 145, 145, 147, 147, 151, 153, 155, 159, 163, 163, 171, 171, 172, 172, 176, 177, 178, 179, 185, 187, 199, 200, 221, 222, 232, 232, 232, 233, 233, 234, 236, 236, 241, 241, 243, 244, 244, 245, 248, 250, 251, 253, 278, 280, 280, 281, 285, 287, 287, 290], "ζ = 1/4*": [7, 11, 14, 17, 28, 30, 33, 39, 44, 50, 56, 59, 64, 67, 69, 75, 75, 76, 84, 86, 86, 90, 109, 111, 119, 123, 139, 140, 145, 145, 147, 147, 151, 152, 156, 159, 163, 163, 171, 171, 172, 172, 176, 177, 178, 179, 185, 186, 199, 200, 221, 222, 232, 232, 232, 233, 233, 234, 236, 236, 241, 241, 243, 244, 244, 244, 248, 250, 251, 253, 278, 279, 281, 281, 285, 286, 288, 290], "ζ = 1/2": [13, 13, 19, 19, 32, 32, 32, 32, 45, 45, 57, 57, 66, 66, 75, 75, 75, 75, 85, 85, 85, 85, 112, 112, 120, 120, 139, 139, 145, 145, 147, 147, 151, 151, 159, 159, 162, 162, 171, 171, 172, 172, 176, 176, 179, 179, 186, 186, 200, 200, 222, 222, 232, 232, 232, 232, 234, 234, 236, 236, 241, 241, 244, 244, 244, 244, 249, 249, 252, 252, 278, 278, 281, 281, 285, 285, 289, 289]}, "(0, 0, ζ)": {"ζ = 0": [0, 0, 0, 19, 28, 30, 33, 43, 43, 54, 57, 61, 62, 64, 68, 74, 75, 76, 83, 88, 90, 93, 107, 108, 120, 124, 138, 140, 145, 145, 146, 147, 151, 153, 155, 159, 163, 163, 171, 171, 172, 172, 176, 177, 178, 179, 185, 187, 199, 200, 221, 222, 231, 232, 232, 233, 233, 234, 236, 240, 241, 241, 243, 244, 245, 248, 250, 251, 252, 253, 278, 278, 280, 281, 285, 286, 287, 290], "ζ = 1/4*": [45, 46, 60, 61, 62, 66, 68, 70, 71, 78, 80, 83, 93, 95, 95, 96, 103, 105, 106, 108, 112, 113, 123, 125, 126, 129, 138, 139, 143, 144, 147, 148, 149, 151, 160, 161, 162, 162, 168, 169, 171, 173, 178, 179, 180, 183, 185, 186, 193, 194, 202, 202, 214, 216, 228, 228, 235, 235, 236, 237, 237, 238, 244, 246, 248, 249, 257, 258, 262, 264, 266, 269, 270, 273, 275, 275, 278, 278], "ζ = 1/2": [64, 66, 73, 74, 80, 87, 92, 92, 97, 98, 102, 102, 102, 103, 106, 106, 107, 107, 107, 110, 125, 126, 129, 131, 132, 132, 134, 136, 138, 139, 143, 147, 151, 159, 169, 170, 178, 183, 183, 183, 185, 186, 186, 187, 187, 189, 190, 193, 193, 194, 194, 195, 204, 209, 220, 220, 221, 221, 236, 236, 236, 237, 238, 238, 240, 240, 244, 245, 251, 252, 265, 268, 269, 270, 271, 272, 274, 277]}}, "density_of_states": {"bin_width_cm-1": 20, "percent_of_modes": [0, 2, 4, 7, 8, 8, 6, 11, 10, 10, 3, 11, 10, 9, 2]}, "mean_frequency_cm-1": 169, "mean_frequency_by_element_cm-1": {"Pd": 157, "Nb": 201, "Se": 165}, "debye_temperature_of_the_mean_frequency_K": 323, "widest_gap_cm-1": 0, "zero_point_energy_meV_per_atom": 31.3, "vibrational_free_energy_meV_per_atom": {"50 K": 31, "100 K": 27, "200 K": 8, "298 K": -23, "600 K": -158, "1000 K": -396}, "vibrational_entropy_J_per_K_mol_atoms": {"50 K": 3.8, "100 K": 11.6, "200 K": 24.8, "298 K": 33.8, "600 K": 50.7, "1000 K": 63.3}, "isochoric_heat_capacity_J_per_K_mol_atoms": {"50 K": 7.1, "100 K": 15.6, "200 K": 21.8, "298 K": 23.4, "600 K": 24.5, "1000 K": 24.8}, "isochoric_specific_heat_at_298_K_J_per_g_K": 0.268, "mean_on_site_force_constant_N_per_m": {"Pd": 192, "Nb": 255, "Se": 145}, "rms_displacement_along_one_axis_at_298_K_Å": {"Pd": 0.096, "Nb": 0.086, "Se": 0.097}, "rms_displacement_along_one_axis_at_0_K_Å": {"Pd": 0.038, "Nb": 0.035, "Se": 0.041}, "rms_displacement_by_axis_at_298_K_Å": {"Pd": {"a": 0.095, "b": 0.094, "c": 0.1}, "Nb": {"a": 0.087, "b": 0.088, "c": 0.083}, "Se": {"a": 0.099, "b": 0.096, "c": 0.095}}}, "ground_state": {"method": "r²SCAN", "program": "dft", "energy_above_hull_meV_per_atom": 0, "magnetic_order": "none"}, "notes_on_the_results": {"notes": ["The optical frequencies at Γ are without the shift of the longitudinal modes, which takes none above the highest.", "The zone's boundary is listed only where a wave doubles the cell. The softest mode there has 57% of its kinetic energy on Se, 25% on Pd and 17% on Nb, and moves the atoms mostly along c.", "The spectrum has no gap wider than 6 cm⁻¹.", "The remaining notes are on the crystal's structure and ground state.", "At its size, the gap in r²SCAN is typically 20 to 40% too narrow, by our tests, and can be under half the real one."]}, "run_times": {"this_property": ["r²SCAN single point, 113 runs: from 37 s (26 atoms, 96 k-points) to 5.9 min (52 atoms, 48 k-points) on 16 vCPUs, summing to 4.9 h.", "r²SCAN DFPT permittivity and Born charges with their ground state (26 atoms, 72 k-points, further k-points of its own for the field's response): 2.7 min on 16 vCPUs (AMD EPYC).", "phonopy, phonon spectrum and thermal properties from given force constants (26 atoms): 5 s on 4 vCPUs (AMD EPYC).", "phonopy, phonon density of states from given force constants (26 atoms): 2 s on 4 vCPUs (AMD EPYC).", "phonopy, phonon dispersion from given force constants (26 atoms): 2 s on 4 vCPUs (AMD EPYC).", "Together these used 80 vCPU-hours."]}}